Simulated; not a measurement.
{"step": "SiCl3N(CH3)2* → SiCl2N(CH3)2* + Cl*", "face": "tetragonal MoSi₂(112)", "about": "Part of a network of reactions for the thermal atomic layer deposition of MoSi2 on itself. The slab was cut from the crystal at rev-vdW-DF2's lattice (a = 3.215, c = 7.867 Å), and is 8.3 Å thick, with its lowest 57% of atoms held and Si outermost. In rev-vdW-DF2 it had the lowest surface energy of 19 endings of 9 low-index faces that aren't polar, each in its smallest cell, at chemical potentials midway between those of the film's equilibria with its two neighbouring solids. In rev-vdW-DF2's tests of this slab with Cl, CO and an adatom, a finer k-mesh than the energies' moved an energy of adsorption by up to 0.02 eV (1.8%), a wider cell (where the site was the same) by 0.03 eV (2.3%), and more held layers by 0.09 eV (7.4%), where the percentages are of those energies' mean size. Its outer atoms shift off their symmetric places, in patterns that lie within 0.02 eV a cell of one another. The film is taken to be this form of the crystal, though it may grow in another, or be amorphous.", "method": "Plane-wave PAW DFT in our DFT code. rev-vdW-DF2 made the structures and vibrations, from starts that learned potentials proposed, and r²SCAN+rVV10, optB88-vdW and RPBE are single points on those structures. optB88-vdW is close kin to rev-vdW-DF2, so their agreement shows little, and RPBE has no dispersion, so it binds large fragments too weakly. A star marks what is adsorbed. Each fragment is alone in its cell on a clean face, where a film that grows is crowded and rough. Energies are electronic, with no zero-point energy unless they say so. The slab is Mo24Si60, with its lowest 48 atoms held, in a cell of 1.24 nm² by 27.5 Å, with a dipole correction. Its k-mesh is 2×2 shifted for structures and 3×3 for energies, which are extrapolated from a Gaussian smearing of 0.2 eV. Each energy had a search for lower electronic states. rev-vdW-DF2's also tested for a magnet, and the other methods have spin only where it found one. Wavenumbers are with the slab held still, so by the reduced mass the stretch of a bond to one of its atoms is too low, by up to about half where that atom is much the lighter. Reactants and products are each at their lowest found, and apart, from runs that aren't among those timed here. For a metal complex that any cycle doses, a whole silane, H2, O2, O3 and N2O, that is only among the forms in which it lands from the gas. Free molecules and solids were relaxed in rev-vdW-DF2 too, in cells and meshes of their own, and each method has one cutoff for them and the slab. Atoms count as bonded within 1.22 times the sum of their covalent radii plus 0.1 Å, and hollows of different stacking aren't told apart.", "search": "The learned potential PET-MAD began 18 scans and 40 guesses with the bonds half made, and refined the lowest, which it also tried at 24 other places. Another learned potential climbed from 32 copies of the lowest tops. DFT tried 4 of the lowest paths, and a lower one may exist. Moves between sites and conformers are taken to be faster than the step. One calculator jumped between all these structures, which is the likely cause of any warning on its trajectory's energy.", "known_errors": ["Against 15 barriers of small molecules on Ru, Rh, Ir and NiAl, derived from measurements (three are those of functionals that match molecular beams, one of them RPBE), the mean absolute error was 0.41 eV (46% of the mean size) in rev-vdW-DF2, 0.50 (55%) in r²SCAN+rVV10, 0.35 (39%) in optB88-vdW and 0.16 (18%) in RPBE. On average rev-vdW-DF2 put the 7 from the gas 0.56 eV (77%) too low, the 5 splittings on the surface 0.29 eV (31%) too low and the 3 recombinations 0.28 eV (22%) too high. In rev-vdW-DF2, 29 differences between them of over 0.2 eV (0.87 on average) were 58% off, and 86% had the right sign. So rev-vdW-DF2 missed our pass mark (0.2 eV and 25%, with differences under 50% off and 85% right in sign). RPBE met it. Trends between faces are barely tested. No measured case had a halogen, a precursor or a large ligand, or was on Mo or a silicide.", "A random 162 steps were searched again on PET-MAD alone, about three times as hard and from another seed. In rev-vdW-DF2 its top was over 0.1 eV lower (about 14% of a typical barrier) in 24, and that much higher in 11. Only 10 of the lower ones were converged saddles that lead to the products, and those were at most 0.5 eV lower.", "As a test of the program alone, VASP made r²SCAN+rVV10 single points on the same structures for 1099 steps of smaller fragments without spin. Its barriers differed from our DFT code's by a mean 0.004 eV (0.6% of their mean size), and by at most 0.03."], "outcome": "The top is a saddle that was converged on DFT's forces, with a negative curvature along its mode. DFT relaxations from its two sides gave the structures before and after it. Those could stop at 0.05 eV/Å, so either may be a shelf and no true minimum. The saddle's mode hardly changes the reacting Si–Cl distance, so it's mainly another motion, such as a turn, a slide or an approach to the slab.", "top_above_the_reactants_eV": {"rev-vdW-DF2": 0.65, "r²SCAN+rVV10": 0.84, "optB88-vdW": 0.71, "RPBE": 0.98, "range": "0.33 eV, 42% of their mean size (0.19 eV without RPBE)"}, "top_above_the_free_molecule_eV": {"rev-vdW-DF2": -0.31, "r²SCAN+rVV10": -0.2, "optB88-vdW": -0.34, "RPBE": 1.34, "range": "1.68 eV, 307% of their mean size (0.14 eV without RPBE)", "signs": "differ, but only by RPBE's"}, "reaction_energy_eV": {"rev-vdW-DF2": -1.41, "r²SCAN+rVV10": -1.47, "optB88-vdW": -1.33, "RPBE": -1.25, "range": "0.22 eV, 16% of their mean size (0.14 eV without RPBE)", "signs": "agree"}, "rates": {"about": "By transition-state theory, at kT/h over the highest in free energy of the top and the two sides, with no tunnelling, diffusion or count of equivalent paths. Where two fragments meet, a constant is per site, and is to be multiplied by both coverages. The adsorbate's atoms vibrate harmonically on a rigid slab, with imaginary modes and those under 50 cm⁻¹ raised to that, which understates the entropy of what is loosely bound.", "°C": [200, 300, 400], "forward": {"rev-vdW-DF2_zero_point_change_to_the_top_eV": -0.03, "rev-vdW-DF2_prefactor_over_the_top_at_300_°C_per_s": "1.4e+12", "log10_rate_constant_per_s": {"rev-vdW-DF2": [5.5, 6.7, 7.5], "r²SCAN+rVV10": [3.5, 5.0, 6.1], "optB88-vdW": [4.9, 6.2, 7.1], "RPBE": [1.9, 3.7, 5.0], "range": [3.6, 3.0, 2.5], "range_without_RPBE": [2.0, 1.7, 1.4]}}, "backward": {"rev-vdW-DF2_zero_point_change_to_the_top_eV": -0.02, "rev-vdW-DF2_prefactor_over_the_top_at_300_°C_per_s": "3.5e+12", "log10_rate_constant_per_s": {"rev-vdW-DF2": [-9.2, -5.4, -2.7], "r²SCAN+rVV10": [-11.8, -7.6, -4.6], "optB88-vdW": [-9.0, -5.2, -2.5], "RPBE": [-11.0, -6.9, -4.0], "range": [2.8, 2.4, 2.1], "range_without_RPBE": [2.8, 2.4, 2.1]}}, "from_the_gas": {"about": "Of an ideal gas that is trapped at every collision, and then either leaves or takes this step, on 15 sites a nm².", "collisions_per_site_and_s_at_10_Pa": [6000.0, 5500.0, 5100.0], "log10_chance_per_collision": {"rev-vdW-DF2": [-3.5, -3.9, -4.2], "r²SCAN+rVV10": [-4.7, -4.9, -5.0], "optB88-vdW": [-3.3, -3.7, -4.0], "RPBE": [-21.2, -18.5, -16.6], "range": [17.9, 14.8, 12.6], "range_without_RPBE": [1.4, 1.2, 1.0]}}}, "in_rev-vdW-DF2": {"apart": {"SiCl3N(CH3)2*": "N to 1 Si", "SiCl2N(CH3)2*": "N to 1 Si; Si to 1 Mo and 1 Si", "Cl*": "Cl to 1 Si"}, "along_the_path": {"before": {"eV_against_the_top_on_the_structures_mesh": -0.66, "parting_Si10–Cl11_Å": 2.03, "bonded": "N to 1 Si"}, "top": {"eV_against_the_top_on_the_structures_mesh": 0.0, "parting_Si10–Cl11_Å": 2.2, "bonded": "N to 1 Si"}, "after": {"eV_against_the_top_on_the_structures_mesh": -2.07, "parting_Si10–Cl11_Å": 5.52, "bonded": "N to 1 Si; Si to 1 Mo and 2 Si; Cl to 1 Si"}}, "at_the_top": {"bonds_to_the_slab_Å": {"N5–Si(s)": [1.95]}, "own_bonds_Å": {"C1–N5": 1.5, "N5–C6": 1.5, "N5–Si10": 1.93, "Si10–Cl11": 2.2, "Si10–Cl12": 2.13, "Si10–Cl13": 2.2}, "bader_charge_e": -0.7, "bader_charges_e": {"C1": 0.26, "N5": -1.5, "C6": 0.26, "Si10": 2.17, "Cl11": -0.7, "Cl12": -0.72, "Cl13": -0.7}, "work_function_eV": {"clean": 4.58, "with_it": 4.69}, "largest_move_of_a_slab_atom_Å": 0.08, "wavenumbers_cm-1": "36i 45 55 67 99 101 148 162 195 207 216 226 237 240 270 300 371 419 435 502 528 854 973 1070 1084 1146 1192 1378 1406 1418 1425 1438 1448 2944 2948 3020 3022 3056 3064", "structure_Å": "C1 0.00 0.00 2.66; H2 -0.15 -0.08 3.74; H3 0.74 0.78 2.44; H4 0.36 -0.96 2.27; N5 -1.29 0.39 2.00; C6 -1.68 1.72 2.57; H7 -0.85 2.42 2.41; H8 -1.88 1.60 3.65; H9 -2.58 2.10 2.08; Si10 -2.68 -0.95 2.13; Cl11 -1.49 -2.80 2.10; Cl12 -2.82 -1.09 4.26; Cl13 -4.52 0.26 2.11; Si(s) -1.03 0.52 0.08"}}, "notes": ["SiCl3N(CH3)2* is taken as it lands from the gas, with no full bond from its Si to the slab. A form with one may be much lower, and may be the one in which it lands on another face.", "In RPBE the reactant lies above the free molecule at this structure, so that method's rates here mean little."], "run_times": ["a search for a fragment's poses with the learned potential PET-MAD (97 atoms): 955 s on 16 vCPUs (AMD EPYC).", "a search for a step's saddles with the learned potential PET-MAD (97 atoms): 1,394 s on 16 vCPUs (AMD EPYC).", "rev-vdW-DF2 search for a saddle and its ends in our DFT code, with the learned potential PET-MAD choosing the steps, 2 runs (97 atoms): 631 to 1,427 s each on 16 vCPUs (AMD EPYC, Intel Xeon).", "rev-vdW-DF2 relaxation of a slab in our DFT code (84 atoms): 23 s on 16 vCPUs (AMD EPYC).", "rev-vdW-DF2 single point on a slab in our DFT code, with a search for lower electronic states, 3 runs (84 to 97 atoms): 18 to 412 s each on 16 vCPUs (AMD EPYC).", "r²SCAN+rVV10 single point on a slab in our DFT code, with a search for lower electronic states, 2 runs (84 to 97 atoms): 123 to 226 s each on 16 vCPUs (AMD EPYC).", "optB88-vdW single point on a slab in our DFT code, with a search for lower electronic states, 2 runs (84 to 97 atoms): 34 to 72 s each on 16 vCPUs (AMD EPYC).", "RPBE single point on a slab in our DFT code, with a search for lower electronic states, 2 runs (84 to 97 atoms): 23 to 56 s each on 16 vCPUs (AMD EPYC).", "searches for saddles and their ends with a learned potential, and not DFT (97 atoms): 32 s on one shared H100.", "rev-vdW-DF2 force constants of an adsorbate by finite differences in our DFT code, 3 runs (97 atoms): 409 to 781 s each on 16 vCPUs (AMD EPYC)."]}